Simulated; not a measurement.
{"formula": "DyAl3Cl12", "space_group": "P3_112", "property": "point defect", "of": {"defect": "Cl vacancy", "site": ["Cl", "6c", 0.0092, 0.1754, 0.5147]}, "method": {"name": "r²SCAN+rVV10 supercell at one k-point, searched from several starting structures in PBEsol, corrected for its size, and set against HSE06's band edges", "program": "VASP 6.6.1, with our DFT code for the band edges and the permittivity, and pydefect 0.10.1 for the correction", "known_error": "Seven anion vacancies' levels were 0.6 eV from measured ones on average; formation energies were 0.5 eV off for Schottky and Frenkel pairs, nearly all in halides, and a like calculation of neutral oxygen vacancies was 0.8 eV off."}, "notes": ["The remaining notes are on the crystal's structure and ground state.", "Dy is calculated as trivalent, with its 4f electrons held in the core, so their moment and levels are left out. Its PAW file is pslibrary's, regenerated with an added f projector that was set by agreement with VASP.", "The gap in r²SCAN+rVV10 is usually too narrow, but the 4f levels that are left out, above all Pr's and Tb's, can really lie inside a wide gap, and make the real one narrower still."], "caution": "Some of these results are doubtful; see the notes after them.", "values": {"host_band_gap_eV": 5.7, "stable_charges": [1, 0, -1], "transition_levels": [{"charges": "+1/0", "above_valence_band_eV": 3.6, "below_conduction_band_eV": 2.11}, {"charges": "0/-1", "above_valence_band_eV": 3.84, "below_conduction_band_eV": 1.86}], "formation_energy_with_fermi_level_at_valence_band_top_eV": {"+1": -1.9, "0": 1.7, "-1": 5.54}, "formation_energy_with_fermi_level_in_mid_gap_eV": 0.95, "growth_for_these_energies": {"favours_the_defect": "most", "chemical_potentials_from_elements_at_0_K_eV": {"Cl": -2.47}, "in_equilibrium_with": ["the phases into which the crystal would decompose, in its place", "elemental Al", "solid AlCl₃ from the Materials Project"]}, "opposite_growth": {"chemical_potentials_from_elements_at_0_K_eV": {"Cl": -1.2}, "in_equilibrium_with": ["the phases into which the crystal would decompose, in its place", "Cl₂ gas at 1000 K and 1 bar"], "adds_to_formation_energy_eV": 1.27}, "unpaired_electrons": {"+1": 0, "0": 1, "-1": 0}, "capture_of_a_carrier": {"charge_before": 0, "captures": "hole", "zero_phonon_line_eV": 3.6, "relaxation_energy_eV": 1.73, "mean_phonon_energy_meV": null, "huang_rhys_factor": null, "classical_barrier_to_nonradiative_capture_eV": null, "emission_peak_if_radiative_eV": 1.87, "emission_width_at_300_K_eV": 0.74}}, "structure": {"cell": {"a": 10.331, "c": 15.305}, "sites": [["Dy", "3a", 0.1689, 0.8311, "1/3"], ["Al", "3b", 0.9286, 0.0714, "5/6"], ["Al", "6c", 0.0305, 0.4434, 0.2653], ["Cl", "6c", 0.0092, 0.1754, 0.5147], ["Cl", "6c", 0.0208, 0.4775, 0.6087], ["Cl", "6c", 0.1589, 0.3401, 0.2846], ["Cl", "6c", 0.1616, 0.5028, 0.8041], ["Cl", "6c", 0.2796, 0.1297, 0.3849], ["Cl", "6c", 0.5007, 0.1808, 0.8753]], "relaxed_in": "r²SCAN+rVV10", "starting_structure": "a measured one from the Crystallography Open Database"}, "ground_state": {"method": "r²SCAN+rVV10", "program": "our DFT code", "energy_above_hull_meV_per_atom": 39, "magnetic_order_without_4f_moments": "none"}, "notes_on_the_results": {"notes": ["Charges from +1 to −1 were calculated, in a supercell of 48 atoms whose images lie 10.3 Å apart. There, at one mean-value k-point, away from Γ, VASP relaxed eight defect structures with PBEsol, and then, with r²SCAN+rVV10, the best at each charge that the defect held. A relaxation stops, often at its first step in the second functional, once it is predicted to gain under 4 meV more in the first or 8 meV in the second, and that gain is counted. One that runs out of steps may have up to 50 meV left. The size correction (after Kumagai and Oba) uses a static permittivity taken as 3.9. In our DFT code's perturbation theory with r²SCAN a polar vibration is too near zero in frequency to fix the permittivity, and that vibration is taken as real and very soft. Of two sites it is on the one that is lowest at a charge of +1, by 0.22 eV in PBEsol. Its other charges were started only there, and on another site its levels may differ. Of the six sites that Cl has, only three were calculated.", "Aligned by the mean electrostatic potential, HSE06's valence-band top lies 0.61 eV below r²SCAN+rVV10's, and its conduction-band bottom 0.33 eV above r²SCAN+rVV10's, whose gap is 4.76 eV with the supercell's settings. The 4f electrons of Dy are held in the core, so any band edge, level or trapping that they would bring is left out. Unless it is said below, a deep level stays put while those edges move, so its depth changes by that edge's shift.", "At a charge of +1, one Al atom nearby moves 1.5 Å away from the site, and then has 4 Cl at 2.11 to 2.25 Å. At a charge of 0, with one unpaired electron and 59% of the atoms' spin on one Al, one Cl atom nearby moves 2.2 Å, to lie between two empty sites, and then has 1 Al at 2.31 Å and 1 Dy at 2.61 Å. At a charge of −1, its nearest Al (at first 2.14 Å away) moves about 0.7 Å inwards.", "The competing phases have Dy only as trivalent, so a real phase with another valence could raise the defect's least cost. These energies put the crystal 39 meV per atom above its competing phases of other formulas, so it is taken as level with them, which narrows the chemical potentials' range or fixes them.", "At a charge of 0 the defect can capture a hole from the valence-band top, which frees 3.60 eV. The atoms then rearrange, by 20.6 amu^½ Å in mass-weighted distance, and give 1.73 eV to phonons, so the emission peaks at 1.87 eV. Of that relaxation, 0.23 eV is the correction for the cell's size, mostly for the ions' polarisation beyond it. The motion and its forces are only those within the cell. An atom moves by 1.5 Å or more, so that distance is too long if a like site lies nearer. By the forces that set off that motion, the phonons' mean energy is 28 meV, and so the Huang–Rhys factor is 61. That makes the band 0.52 eV wide at half its height in the cold, and 0.74 eV at 300 K. The two states' parabolas cross 0.50 eV up, which is the classical barrier to capture without light. Any error in HSE06's gap passes into these energies. One pair of parabolas doesn't describe so long a move, so the phonons' energy, the Huang–Rhys factor and the barrier can't be trusted. The hole is taken from its band's edge, though by this method it first traps itself in this crystal, by 1.08 eV, which would lower the zero-phonon line by as much. In our tests in GaN, this method's emission peaks were 0.15 to 0.9 eV too low.", "It didn't settle on every site, so a lower one may have been missed.", "Cl₂ is taken as no richer than at 1000 K and 1 bar, and all else is at 0 K. With the Fermi level less than 1.90 eV above the valence-band top, or less than 0.16 eV below the conduction-band bottom, its energy is below zero, so it would form until it had pushed the Fermi level back.", "Only the nearest neighbours are listed, so longer bonds may be left out. HSE06 often makes so wide a gap too narrow, by a few tenths of an eV or, in the widest, by over 2 eV, so levels may lie further from one edge or both than is given, and one just inside the true gap may be missed. The edges' error also passes into the formation energies of charged states, and of those with a shallow or localised carrier.", "The remaining notes are on the crystal's structure and ground state.", "Its volume ends 5% smaller than in the measured structure from which it began. The calculation leaves out thermal and zero-point expansion."]}, "run_times": {"this_property": ["Our DFT code, r²SCAN single point (48 atoms, 12 k-points): 48 s on 4 vCPUs (AMD EPYC).", "Our DFT code, r²SCAN single point (48 atoms, 48 k-points): 26 s on 16 vCPUs (AMD EPYC).", "Our DFT code, r²SCAN single point with band energies, 3 runs (48 atoms): from 18 s (12 k-points, bands at 3 k-points) to 33 s (12 k-points, bands at 18 k-points) on 16 vCPUs (AMD EPYC), summing to 70 s.", "Our DFT code, HSE06 single point (48 atoms, 3 k-points): 2.0 min on 32 vCPUs (AMD EPYC).", "Our DFT code, r²SCAN DFPT Γ-point phonons, permittivity and Born charges with their ground state (48 atoms, 12 k-points): 90 min on 16 vCPUs (AMD EPYC).", "pydefect, finite-size charge corrections, 9 runs: 2 to 3 s each on 4 vCPUs, summing to 19 s.", "Its runs, timed or not, include those on the perfect crystal, and any on an element, but not those behind its hull of competing phases."]}}